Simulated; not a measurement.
{"formula": "Ir", "space_group": "Fm-3m", "property": "sound speeds, the Debye temperature, and rough estimates of the thermal conductivity", "method": {"name": "Christoffel's equation for sound, starting from the crystal as relaxed in vdW-DF-cx", "program": "VASP 6.6.1", "run_in": "vdW-DF-cx", "by_quantity": ["Debye temperature, longitudinal speed of sound, transverse speed of sound: vdW-DF-cx, from the elastic constants"], "in_general": "The elastic constants, from strained cells in the ground state's own method, give the speeds and the Debye temperature. Cahill's model gives the conductivity of a glass, and Slack's formula a rough one for the crystal, with no scattering calculated and the anharmonicity guessed from Poisson's ratio. In our test on 51 measured crystals, with r²SCAN's elastic constants, Slack's was typically off by a factor of 2.6, either way. The ground state's own program gives the stresses. Our own scripts fit the elastic constants to them, and apply the published formulas."}, "structure": {"cell": {"a": 3.838}, "sites": [["Ir", "4a", 0, 0, 0]], "relaxed_in": "vdW-DF-cx", "starting_structure": "a measured one from the Crystallography Open Database"}, "values": {"longitudinal_sound_speed_of_a_polycrystal_in_km/s": 5.57, "shear_sound_speed_of_a_polycrystal_in_km/s": 3.25, "Debye_mean_of_the_sound_speeds_in_km/s": 3.59, "highest_sound_speed_in_any_direction_in_km/s": 5.78, "lowest_sound_speed_in_any_direction_in_km/s": 2.89, "acoustic_impedance_of_a_polycrystal_in_MRayl": 125.8, "Debye_temperature_from_the_elastic_constants_in_K": 443, "least_lattice_thermal_conductivity_at_300_K_by_Cahill's_model_in_W/(m_K)": 1.01, "lattice_thermal_conductivity_at_300_K_by_Slack's_formula_in_W/(m_K)": null}, "notes_on_the_results": {"notes": ["Sound, from the elastic constants by VASP's vdW-DF-cx: in a polycrystal 5.57 km/s lengthwise and 3.25 in shear, from a bulk modulus of 383 GPa, a shear modulus of 239 GPa and a density of 22.58 g/cm³. Its acoustic impedance is 125.8 MRayl.", "The three waves' speeds in km/s are 5.30, 3.52 and 3.52 along a. Over all directions they range from 2.89 to 5.78.", "Debye temperature: 443 K, from a mean speed of 3.59 km/s, which is over the single crystal's directions and weights the slowest waves most.", "Cahill's model gives 1.01 W/(m K) at 300 K for the conductivity that its lattice would have as a glass, which is roughly the least that it could have.", "In vdW-DF-cx it is a metal, whose electrons carry and scatter heat, so Slack's estimate is left out."]}, "run_times": {"this_calculation": ["The learned potential PET-OMat, finite-difference Hessian to precondition DFT's relaxation, 2 runs (1 atom): 1 s each on 4 vCPUs (AMD EPYC).", "VASP, vdW-DF-cx relaxation in a fixed cell for the elastic constants, 2 runs (1 atom, 30×30×30 k-mesh, 1 step): 72 s to 1.8 min each on 16 vCPUs (AMD EPYC).", "Together these used 48 vCPU-minutes."]}}